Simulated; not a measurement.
{"formula": "C10H18CdO9", "space_group": "C2/c", "property": "spin–orbit splittings at the band edges", "method": {"name": "r²SCAN with spin–orbit coupling", "program": "dft", "known_error": "In our tests on 11 semiconductors with no atom heavier than tellurium, r²SCAN's split-off energies were typically 5% under the measured ones (in Carrier and Wei, arXiv:cond-mat/0403409), while its gaps are usually too narrow, and its spin splittings have had only one test against measurement (Sakano et al., arXiv:1205.3005)."}, "notes": ["The bands, and so the gap, were made self-consistent with spin–orbit coupling, with no atom moved.", "The crystal has an inversion, which with time reversal keeps every level twofold, so no band's spins are split.", "Coordinates of k are in the reciprocal axes of the conventional cell.", "The remaining notes are on the crystal's structure and ground state.", "The gap in r²SCAN+rVV10 is typically 20 to 30% too narrow, by our tests."], "values": {"r²SCAN_gap_without_the_coupling_eV": 4.28, "r²SCAN_gap_with_the_coupling_eV": 4.28, "valence_top_at": "zone-boundary point k = (0.5, 0.5, 0)", "conduction_bottom_at": "zone-boundary point k = (0, 1, 0)", "valence_spin_splitting_meV": 0, "valence_spin_splitting_coefficient_α_eV_Å": 0, "conduction_spin_splitting_meV": 0, "conduction_spin_splitting_coefficient_α_eV_Å": 0}, "structure": {"cell": {"a": 7.432, "b": 8.091, "c": 22.542, "beta": 97.66}, "sites": [["Cd", "4e", 0, 0.2146, 0.25], ["H", "8f", 0.08, 0.4316, 0.7301], ["H", "8f", 0.0838, 0.2858, 0.0318], ["H", "8f", 0.1484, 0.2389, 0.5545], ["H", "8f", 0.1322, 0.3489, 0.9045], ["H", "8f", 0.1531, 0.4417, 0.3834], ["H", "8f", 0.1658, 0.1893, 0.6867], ["H", "8f", 0.1603, 0.0022, 0.417], ["H", "8f", 0.2124, 0.4113, 0.122], ["H", "8f", 0.2238, 0.3576, 0.6545], ["C", "8f", 0.0479, 0.1601, 0.0181], ["C", "8f", 0.0837, 0.1333, 0.5309], ["C", "8f", 0.1337, 0.0267, 0.0496], ["C", "8f", 0.1728, 0.1089, 0.1557], ["C", "8f", 0.2285, 0.4449, 0.8958], ["O", "4e", 0, 0.4968, 0.25], ["O", "8f", 0.0962, 0.002, 0.1846], ["O", "8f", 0.1613, 0.2611, 0.1672], ["O", "8f", 0.2227, 0.4891, 0.597], ["O", "8f", 0.2189, 0.3021, 0.6935]], "relaxed_in": "r²SCAN+rVV10", "starting_structure": "a measured one from the Crystallography Open Database"}, "ground_state": {"method": "r²SCAN+rVV10", "program": "dft", "energy_above_hull_meV_per_atom": 82, "magnetic_order": "none"}, "notes_on_the_results": {"notes": ["Without the coupling, neither edge is a threefold level that lies clear of the other bands, so no split-off energy is given.", "The remaining notes are on the crystal's structure and ground state.", "Its volume ends 6% smaller than in the measured structure from which it began. The calculation leaves out thermal and zero-point expansion."]}, "run_times": {"this_property": ["r²SCAN single point, 2 runs (76 atoms): 7 s (15 k-points) and 22 s (75 k-points) on 16 vCPUs (AMD EPYC).", "r²SCAN single point with band energies, 2 runs (76 atoms, 15 k-points): 22 s (bands at 28 k-points) and 25 s (bands at 50 k-points) on 16 vCPUs (AMD EPYC).", "r²SCAN+SOC single point with band energies (76 atoms, 15 k-points, with a search for the band edges over many further k-points): 28 s on 16 vCPUs (AMD EPYC).", "Together these used 28 vCPU-minutes."]}}